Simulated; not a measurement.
{"formula": "Gd2Co3Ge5", "space_group": "C2/c", "property": "Mössbauer parameters", "of": {"nucleus": "155Gd"}, "method": {"name": "r²SCAN", "program": "dft", "known_error": "In our tests its isomer shifts missed 17 measured ones by 0.02 mm/s on average, of a range of 0.7."}, "notes": ["The parameters are for atoms at rest. Velocities are for the γ ray of 86.5 keV. The coupling is eQVzz, for the ground level's tabulated quadrupole moment Q of +1270 mb (Stone, IAEA, INDC(NDS)-0833, 2021).", "The isomer shift is against a source in SmPd₃, from the density at the nucleus by a straight line that is fitted to the measured shifts of 17 sites. Thirteen of those sites are in closely related silicides, and none is in an oxide. In our tests on three metals, Vzz was 0.4 to 1.6 times the measured one.", "Spin–orbit coupling is left out, which can move the gradients at and beside Gd. In our tests it moved some heavy elements' by next to nothing, and Bi's in Bi₂Se₃ by over half.", "The gradients are those of the magnetic state, whose order, uneven filling of the orbitals or slight distortion can give a site a gradient or an asymmetry that the structure's symmetry forbids.", "The remaining notes are on the crystal's structure and ground state.", "r²SCAN can give a metal moments that are too large, or that the real one lacks, and can choose the wrong order."], "caution": "The crystal's structure or ground state is in some doubt; see the notes after the results.", "structure": {"cell": {"a": 11.023, "b": 11.818, "c": 5.735, "beta": 119.43}, "sites": [["Gd", "8f", 0.2352, 0.1364, 0.2343], ["Co", "4e", 0, 0.5051, 0.25], ["Co", "8f", 0.0988, 0.1386, 0.6216], ["Ge", "4e", 0, 0.0093, 0.25], ["Ge", "4e", 0, 0.267, 0.25], ["Ge", "4e", 0, 0.7185, 0.25], ["Ge", "8f", 0.1656, 0.4054, 0.1706]], "relaxed_in": "r²SCAN", "starting_structure": "a calculated one from the Open Quantum Materials Database"}, "values": {"sites": {"Gd": {"isomer_shift_mm_per_s": 0.59, "quadrupole_coupling_mm_per_s": -1.33, "Vzz_1e21_V_per_m2": -3.03, "asymmetry": 0.64, "Vzz_axis": "towards a neighbouring Ge"}}}, "ground_state": {"method": "r²SCAN", "program": "dft", "energy_above_hull_meV_per_atom": 0, "magnetic_order": "antiferromagnetic", "kind_of_order_is_decided_in_this_method": false}, "notes_on_the_results": {"notes": ["No hyperfine field is given, since in our tests at Eu and Gd its contact part was 3 to 8 times the whole measured field.", "The remaining notes are on the crystal's structure and ground state.", "The magnetic order is undecided, since the lowest states are too close to rank with confidence."]}, "run_times": {"this_property": ["r²SCAN single point with electric field gradients, 2 runs (40 atoms, spin-polarised): 4.8 min (84 k-points) and 14 min (168 k-points) on 16 vCPUs (AMD EPYC)."]}}